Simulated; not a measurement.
{"title": "Infrared bands of the groups that end fluorinated hexagonal La₂O₃(0001), with 15.0 F per nm²", "sort": "a face's ending", "surface": "fluorinated hexagonal La₂O₃(0001), with 15.0 F per nm²", "series": [{"series": "faces that are ended with F", "what_changes": "the surface", "here": "fluorinated hexagonal La₂O₃(0001), with 15.0 F per nm²"}], "method": {"structures": "The slab was cut from the bulk crystal, with 2 layers of five planes, of which the lowest is held. Some of the top layer's O were each exchanged for two F, at places that were sought with the learned potential PET-MAD and ranked in r²SCAN+rVV10. That layer is an oxyfluoride, with about a quarter of the F below the surface. Its back is bare and relaxed. The ending has many forms. This is the lowest that the first search found in this cell, and an adsorbate may bring about a lower one. r²SCAN+rVV10 in our DFT code relaxed the slab. The periodic cell is 11.79 by 11.79 Å at 120°, with about 10 Å of vacuum along z. For this record each method relaxed all but the 45 held atoms again, in that same cell, by our quasi-Newton optimiser on VASP's forces, to 0.015 eV/Å unless a doubt says otherwise.", "dft": "Plane-wave PAW DFT in VASP 6.6.1, with a cutoff of 520 eV, the Γ point alone, Gaussian smearing of 0.01 eV, a dipole correction, and no spin unless a note says so. A value is r²SCAN+rVV10's unless it names another method.", "vibrations": "Each method's force constants are from central differences of its forces, at ±0.03 Å, or ±0.015 Å for an H on C, N, O, F or another H. Only the atoms whose positions are listed move: the top's ending groups, and usually the atoms that hold them. The others are held in place, and atoms that a translation of the slab relates share their constants.", "bands": "A band gathers nearby modes with one assignment, and gives their summed intensity and their mean wavenumber, weighted by the intensities of r²SCAN+rVV10's modes. Another method's modes, and those with every moving H replaced by D, are matched by overlap, and left out where that is poor. Modes under 300 cm⁻¹ aren't given, nor the slab's own, nor most that are dark because like groups move out of phase. A band's coupling is the kinetic energy that the held neighbours would have as free masses, as a share of its own. It's stated from 4%, where the band is less sure, and the band is left out from 8%, or from 30% for a ligand's own motion. Some that are given still lie among the slab's own phonons, and would mix with them.", "assignments": "Our code makes the assignments, by each bond's share of the potential energy and the bends' kinetic energies. Shares are rough for bends, and for bonds in a ring or a bridge, so a name with a share under half is unsure too. “On” lists a group's bonded neighbours, and a dash says nothing of a bond's order. Symmetric and antisymmetric compare a bridge's bonds to like atoms, and otherwise the like bonds of the atom that is named first. A force constant is the Cartesian one between the bond's two atoms, along the bond, and not a valence one.", "intensities": "An intensity is the usual double-harmonic one, per mole of cells, for only the named directions of the field. The normal one is from the slope of the whole cell's dipole, so it includes the slab's screening, and is that for a field in the vacuum. The in-plane one sums both directions, from PBEsol's Born charges by perturbation theory, with no dipole correction. These are rough on so few k-points, and what their sum misses zero by is taken off the slab's own heavy atoms."}, "known_errors": ["Against 27 measured bands of groups on oxides and nitrides, mostly as powders or films, r²SCAN+rVV10's wavenumbers (with anharmonicity for stretches of H, and otherwise harmonic) are a median 1.5% off, or 27 cm⁻¹, with 11 too high. 25 are within 6%, and the worst is 9% off. Of 24 differences of 20 cm⁻¹ or more between like bands, 19 have the right sign, and their median error is 60%. 2 more measured bands couldn't be matched with a calculated one. 1 hadn't finished, and couldn't turn the verdict. That missed our marks, which were a median of 2.5%, nine in ten within 6%, four signs in five, and differences to 50%.", "Intensities weren't checked on surfaces. In 21 measured bands of 8 small gases, r²SCAN+rVV10's are a median 18% off, and lie between 0.7 and 1.6 times the measured ones, which are themselves unsure by 10 to 20%.", "On 10 structures, letting one more shell of atoms move moved the bands above 1200 cm⁻¹ by a median of under 0.1% (at most 0.9%), and moved or split the lower ones by a median 0.7% (at most 7.4%). The former's intensities of over 10 km/mol changed by a median of under 1% (at most 87%).", "On 10 structures, a cutoff of 800 eV with finer grids (or on a metal a finer k-mesh and semicore shells) moved the bands above 1200 cm⁻¹ by a median 0.4% (at most 0.9%), and moved or split the lower ones by a median 0.2% (at most 2.1%). The former's intensities of over 10 km/mol changed by a median 3% (at most 25%).", "Wavenumbers are unscaled, and are for this one structure at rest, with its periodic images moving in phase. Overtones, Fermi resonances, line widths, temperature, other conformers and sites, and coupling to groups that are held are all left out."], "on_this_surface": {"moving_atoms": "La₁₅OF₁₈", "modes_given": "7 of 102", "bands": [{"assignment": "antisymmetric La–O stretch of O on three La", "at": "O72", "share_percent": 69, "modes": 1, "harmonic_per_cm": {"r²SCAN+rVV10": 483, "rev-vdW-DF2": 475, "PBEsol": 480}, "normal_intensity_km_per_mol": {"r²SCAN+rVV10": 48, "rev-vdW-DF2": 46, "PBEsol": 47}, "in_plane_intensity_km_per_mol": {"PBEsol": 55}, "bond_Å": {"r²SCAN+rVV10": 2.34, "rev-vdW-DF2": 2.34, "PBEsol": 2.32}, "force_constant_eV_per_Å2": 3.9}, {"assignment": "La–F stretch of F on three La", "at": "F82 F96", "share_percent": 30, "mixed_with": "symmetric La–F stretch of F on two La (26%); antisymmetric La–F stretch of F on three La (21%)", "coupling_percent": 6, "modes": 1, "harmonic_per_cm": {"r²SCAN+rVV10": 358, "rev-vdW-DF2": 349, "PBEsol": 354}, "normal_intensity_km_per_mol": {"r²SCAN+rVV10": 33, "rev-vdW-DF2": 9.4, "PBEsol": 17}, "in_plane_intensity_km_per_mol": {"PBEsol": 200}, "bond_Å": {"r²SCAN+rVV10": 2.416, "rev-vdW-DF2": 2.418, "PBEsol": 2.397}, "force_constant_eV_per_Å2": 3.4, "lower_modes": "Most of the intensity with this assignment is in modes under 300 cm⁻¹, which aren't given, if all three directions of the field are summed."}, {"assignment": "symmetric La–F stretch of F on two La", "at": "F93", "share_percent": 28, "mixed_with": "antisymmetric La–F stretch of F on four La (23%); antisymmetric La–F stretch of F on three La (22%)", "coupling_percent": 8, "modes": 1, "harmonic_per_cm": {"r²SCAN+rVV10": 342, "rev-vdW-DF2": 336, "PBEsol": 338}, "normal_intensity_km_per_mol": {"r²SCAN+rVV10": 4.8, "rev-vdW-DF2": 5.1, "PBEsol": 2.9}, "bond_Å": {"r²SCAN+rVV10": 2.321, "rev-vdW-DF2": 2.327, "PBEsol": 2.31}, "force_constant_eV_per_Å2": 5.3}, {"assignment": "antisymmetric La–F stretch of F on three La", "at": "F66 F84 F89 F91 F95 F96 F98", "share_percent": 33, "mixed_with": "antisymmetric La–F stretch of F on four La (25%); La–F stretch of F on three La (16%)", "coupling_percent": 7, "modes": 4, "harmonic_per_cm": {"r²SCAN+rVV10": 319, "rev-vdW-DF2": 312, "PBEsol": 311}, "range_per_cm": [304, 341], "by_field_per_cm": {"normal": 335, "in_plane": 319}, "normal_intensity_km_per_mol": {"r²SCAN+rVV10": 5.5, "rev-vdW-DF2": 2.0, "PBEsol": 4.6}, "in_plane_intensity_km_per_mol": {"PBEsol": 480}, "bond_Å": {"r²SCAN+rVV10": 2.419, "rev-vdW-DF2": 2.424, "PBEsol": 2.409}, "force_constant_eV_per_Å2": 3.3}], "strongest_left_out_for_their_coupling": ["antisymmetric La–F stretch of F on three La", "La–F stretch of F on three La", "antisymmetric La–F stretch of F on four La", "antisymmetric La–F stretch of F on two La"], "agreement": "rev-vdW-DF2's wavenumbers lie a mean 2.0% below r²SCAN+rVV10's, and it agrees on the order of 5 of 5 pairs of bands 20 to 200 cm⁻¹ apart. PBEsol's wavenumbers lie a mean 1.4% below r²SCAN+rVV10's, and it agrees on the order of 5 of 5 pairs of bands 20 to 200 cm⁻¹ apart.", "positions_Å": "La56 5.97 5.79 11.46; La57 11.68 9.10 11.50; La58 9.88 5.75 11.46; La59 3.95 8.98 11.44; La60 9.71 12.46 11.43; La63 7.88 2.24 11.47; F66 5.93 5.95 15.63; O72 12.93 9.94 13.29; La73 7.80 4.58 15.17; La74 13.39 7.92 14.60; La75 8.06 11.38 14.52; La76 6.07 14.50 14.58; La77 5.83 8.13 14.53; La78 11.83 11.22 14.90; La79 3.97 4.92 14.64; La80 9.72 7.80 14.53; La81 4.05 11.43 14.89; F82 6.12 12.32 15.63; F83 8.60 6.48 16.15; F84 11.51 8.99 15.65; F85 9.72 5.34 13.95; F86 3.66 9.22 13.90; F87 10.21 12.74 13.86; F89 7.87 9.12 15.38; F90 7.84 2.38 14.01; F91 9.60 3.36 16.02; F92 15.36 7.08 15.69; F93 9.80 11.11 16.03; F94 5.77 16.61 15.66; F95 6.15 4.29 13.37; F96 6.06 3.22 15.96; F97 5.20 9.78 16.05; F98 13.86 10.51 15.94; F99 2.34 3.59 15.67"}, "run_times": ["r²SCAN+rVV10 relaxation in VASP, after a rough warm-up in PBEsol (99 atoms): 2,938 s on 32 vCPUs (AMD EPYC).", "r²SCAN+rVV10 force constants and dipole derivatives by finite differences in VASP, after a rough warm-up in PBEsol, 9 runs (99 atoms): 5,643 to 17,626 s each on 32 vCPUs (AMD EPYC).", "rev-vdW-DF2 relaxation in VASP, after a rough warm-up in PBEsol (99 atoms): 2,632 s on 16 vCPUs (Intel Xeon).", "rev-vdW-DF2 force constants and dipole derivatives by finite differences in VASP, after a rough warm-up in PBEsol, 5 runs (99 atoms): 4,271 to 20,412 s each on 16 vCPUs (AMD EPYC, Intel Xeon).", "PBEsol relaxation in VASP, after a rough warm-up in PBEsol (99 atoms): 2,419 s on 16 vCPUs (AMD EPYC).", "PBEsol force constants and dipole derivatives by finite differences in VASP, after a rough warm-up in PBEsol, 5 runs (99 atoms): 3,593 to 13,455 s each on 16 vCPUs (AMD EPYC).", "PBEsol Born charges by perturbation theory in VASP, after a rough warm-up in PBEsol (99 atoms): 4,721 s on 16 vCPUs (AMD EPYC)."]}